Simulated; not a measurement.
{"formula": "TiNb2Mo6", "space_group": "P-1", "property": "optical response and colour of a metal", "method": {"name": "r²SCAN", "program": "dft", "known_error": "In our tests on 21 metals, its reflectance near 633 nm missed the measured one by 4 percentage points in the median, but by 19 to 28 in copper, TiN and AuAl₂, and in an earlier test by 38 in VN."}, "notes": ["The spectrum is that of independent particles, without local fields or spin–orbit coupling. The free electrons' damping isn't calculated, but taken as 0.1 eV. The transitions between bands are smeared by 0.1 eV, and their lifetimes, which would smooth peaks and dips, are left out.", "A reflectance is a flat surface's at normal incidence, and the colour is that of its mirror reflection in daylight. They and ε are means over polarisations. The film is free-standing and has that mean ε, and the sunlight is AM1.5G. The sphere is far smaller than the wavelength, and a value for a range is a mean over photon energy.", "The lowest plasmon is taken as the first energy at which ε₁ rises through zero with an ε₂ under 2, or under 5 if that zero is sharp. The strongest peak of energy loss can lie far higher. Over 8 eV ε₁ often grazes zero, so the plasmon can be many eV wide, and another zero could have counted. Its energy hasn't been tested against measurement."], "values": {"unscreened_plasma_energy_of_free_electrons_eV": 6.54, "least_unscreened_plasma_energy_over_polarisations_eV": 5.55, "polarisation_of_plasmon_and_onset": "in the direction in which the crystal conducts best", "lowest_plasmon_eV": 10.99, "interband_onset_eV": null, "reflectance_percent": {"450 nm": 60, "550 nm": 60, "633 nm": 62, "650 nm": 63}, "permittivity_at_633_nm": {"ε1": -4.9, "ε2": 27}, "interband_ε2": {"0.5 eV": 87, "0.75 eV": 59, "1 eV": 50, "1.25 eV": 41, "1.5 eV": 34, "2 eV": 27, "3 eV": 20, "5 eV": 18}, "plasmonic_quality_−ε1/ε2_at_633_nm": 0.18, "colour_CIELAB": {"L*": 82, "a*": 1, "b*": 1, "C*": 1}, "sunlight_absorbed_by_an_opaque_piece_percent": 32, "daylight_through_a_10_nm_film_percent": 15, "width_of_hyperbolic_range_eV": 0.0, "absorption_of_a_small_sphere_in_water_um2_per_um3": {"400 to 700 nm": 11, "700 to 1350 nm": 3.4}, "mean_interband_ε2_from_800_to_2500_nm": 51}, "structure": {"cell": {"a": 2.8, "b": 6.874, "c": 7.745, "alpha": 100.96, "beta": 90.16, "gamma": 97.89}, "sites": [["Ti", "1a", 0, 0, 0], ["Nb", "2i", 0.1138, 0.3321, 0.5577], ["Mo", "2i", 0.233, 0.6681, 0.1083], ["Mo", "2i", 0.3431, 0.002, 0.6698], ["Mo", "2i", 0.4524, 0.3314, 0.2168]], "relaxed_in": "r²SCAN", "starting_structure": "a calculated one from the Alexandria database"}, "ground_state": {"method": "r²SCAN", "program": "dft", "energy_above_hull_meV_per_atom": 44, "magnetic_order": "none"}, "notes_on_the_results": {"notes": ["The free electrons' plasma energy is 6.54 eV (7.4 at 8° from a, 6.5 at 29° from c and 5.5 at 43° from b). The plasmon is given for light polarised in the direction in which the crystal conducts best. With the transitions between bands, the lowest plasmon lies at 10.99 eV, where that polarisation's ε₁ rises through zero and ε₂, with the free electrons' part, is 0.74.", "For light polarised in the direction in which the crystal conducts best, the ε₂ of the transitions between bands is already over 1 at 0.3 eV, the lowest energy that is looked at, so no onset is given. A clear window, in which it stays under 1 just above the plasmon, is looked for only where the plasmon lies under 5 eV.", "At 633 nm, depending on the polarisation, the reflectance runs from 60 to 64%, a contrast of 4 points.", "The absorption of a small sphere of it in water has no strong, clear peak between 0.5 and 5 eV, but rises to 24 μm² per μm³ by 5 eV. The sphere's plasmon needs ε₁ near −3.5 and a small ε₂.", "From 3.21 eV to 3.98 eV, ε₁ is negative for one polarisation and positive for another. But to count as hyperbolic it has to be larger in size than ε₂ in both, and no such range is 0.05 eV wide. Within that stretch it comes nearest at 3.52 eV, where ε is −1.8 + 19i at 3° from a and 1.8 + 21i at 21° from c."]}, "run_times": {"this_property": ["r²SCAN single point with independent-particle optics (9 atoms, 468 k-points, 234-point k-mesh for the optics, 152 bands, k·p interpolation between the k-points): 2.2 min on 16 vCPUs (AMD EPYC)."]}}